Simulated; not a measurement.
{"material": "amorphous Ga₈₃Zn₉Sn₈ oxide", "family": "amorphous oxide semiconductors", "design": {"base": "Ga", "second": "Zn", "second_percent": 9, "third": "Sn", "third_percent": 8, "fourth": null, "fourth_percent": 0}, "nominal_atomic_percent": {"Ga": 33.27, "O": 59.92, "Sn": 3.21, "Zn": 3.61}, "method": "One cell of this glass, which learned potentials quenched from the melt and DFT then relaxed. One cell's values scatter about the glass's. Springs kept the hot anions from pairing. So fast a quench leaves more disorder than a real glass has, and the composition may really crystallise or unmix. VASP then calculated the cells in r²SCAN+rVV10 at one k-point, without spin. A cell counts as relaxed if no force is over 0.15 eV/Å. A learned potential proposes how the ions follow a strain or a field, and directions in which it slides are pinned. That can leave one cell's modulus a fifth too high. The moduli are Voigt's averages, an upper bound. Neighbours are counted within 1.32 times the cation's usual distance to its three nearest anions, and their means are over the cations. The mean bond length averages each kind of bond's median. The formation energy is from the elements' crystals and molecules, whose runs had their own cutoff and k-meshes, with no correction. The electrons' responses are plain r²SCAN's. The spectrum is of independent electrons on a finer mesh, with the empty bands raised by HSE06's shift. Tauc's line is fitted where α is 30,000 to 200,000 per cm, and no gap is given where it ends well below the cells' lowest transitions. The index is at 633 nm, from ε∞ in a finite field, with that spectrum's dispersion.", "check_against_measurements": {"summary": "Against measurements on dense films and bulk glasses of oxides and oxynitrides, this method's mean error, and its root-mean-square error in a change, were: density 1% low and 5% (45 cases); Young's modulus 18% low and 21% (29 cases); index 1% high and 3% (34 cases); dielectric constant κ 3% low and 37% (76 cases); Tauc gap 13% low and 23% (31 cases, and 1 with no value). Over amorphous materials of all sorts, they were 1% high and 2% for 50 bond lengths, and 1% high and 13% for 53 coordination numbers. No formation energy or thermal conductivity was compared.", "properties": {"density": {"bar": "met", "least_change_taken_as_resolved": "12%"}, "Young's modulus": {"bar": "missed, with an error in a change of 21% (23% among films), against a bar of 11% and 64% for predicting no change", "least_change_taken_as_resolved": "26%"}, "refractive index": {"bar": "missed, with an error in a change of 4.1% among films, against a bar of 3.5% and 19% for predicting no change", "least_change_taken_as_resolved": "7%"}, "dielectric constant κ": {"bar": "missed, with an error in a change of 37% (45% among films), against a bar of 15% and 90% for predicting no change", "least_change_taken_as_resolved": "57%"}, "mean bond length": {"bar": "missed, with an error in a change of 2.7% among films, against a bar of 2% and 22% for predicting no change", "least_change_taken_as_resolved": "4%"}, "mean coordination number": {"bar": "missed, with an error in a change of 13% (15% among films), against a bar of 10% and 69% for predicting no change", "least_change_taken_as_resolved": "17%"}}}, "atoms_in_the_cell": {"Ga": 34, "O": 62, "Sn": 4, "Zn": 3}, "density_g_per_cm3": 5.512, "youngs_modulus_gpa": 118.862, "mean_coordination": 4.854, "mean_bond_length_angstrom": 1.93, "formation_energy_ev_per_atom": -1.948, "bulk_modulus_gpa": 121.385, "shear_modulus_gpa": 44.458, "failures": [], "structure_from_the_learned_potential": {"cubic_cell_side_angstrom": 10.694, "positions_angstrom": {"Ga": [[6.774, 1.655, 0.571], [10.524, 5.708, 5.103], [4.215, 8.515, 10.665], [4.138, 0.301, 1.44], [2.068, 0.939, 7.214], [8.927, 2.156, 9.491], [5.072, 1.107, 6.56], [3.054, 5.096, 4.342], [6.084, 3.752, 3.161], [3.308, 3.468, 1.503], [3.594, 8.58, 3.288], [5.077, 7.249, 5.16], [8.017, 7.876, 6.548], [4.218, 8.978, 7.88], [5.592, 5.955, 1.074], [0.349, 3.601, 8.306], [6.164, 6.822, 8.519], [9.949, 10.102, 7.592], [10.326, 0.773, 3.824], [1.204, 9.427, 2.134], [9.472, 3.507, 2.667], [4.21, 1.782, 9.206], [2.569, 5.815, 7.141], [6.199, 0.901, 3.712], [3.034, 1.711, 4.097], [8.081, 1.403, 6.332], [0.215, 2.854, 5.431], [1.287, 8.167, 9.052], [8.505, 4.692, 7.121], [9.932, 8.015, 3.628], [9.263, 10.669, 1.383], [8.862, 8.154, 9.994], [1.679, 8.549, 5.822], [7.808, 6.082, 3.779]], "O": [[2.01, 4.744, 1.018], [4.7, 0.071, 7.978], [8.898, 1.004, 7.952], [9.528, 1.524, 5.261], [3.616, 8.374, 6.211], [3.374, 1.229, 5.88], [4.037, 3.639, 10.177], [6.141, 7.656, 6.634], [10.178, 9.818, 3.109], [0.421, 10.516, 0.851], [3.691, 6.749, 3.825], [6.346, 2.124, 2.277], [4.352, 0.611, 3.303], [3.019, 9.363, 1.58], [8.324, 0.833, 0.029], [7.295, 3.053, 10.157], [5.397, 9.434, 1.147], [4.026, 6.769, 0.584], [1.231, 1.493, 4.326], [2.499, 1.259, 8.986], [4.937, 4.455, 1.915], [8.431, 8.984, 0.927], [0.158, 7.656, 5.174], [5.416, 2.839, 4.641], [7.969, 7.549, 8.48], [6.551, 0.637, 5.571], [6.15, 5.595, 4.656], [6.802, 6.738, 2.152], [8.624, 6.174, 5.906], [1.4, 6.824, 10.31], [9.592, 1.669, 2.392], [10.315, 9.058, 9.112], [2.077, 9.306, 4.012], [7.599, 3.217, 6.346], [8.055, 8.008, 3.988], [1.661, 5.432, 5.466], [0.613, 7.679, 2.199], [2.796, 1.673, 1.303], [3.997, 6.135, 8.449], [9.692, 6.141, 3.317], [1.046, 10.111, 6.896], [9.187, 4.09, 8.764], [8.796, 9.491, 6.365], [1.509, 7.377, 7.409], [9.41, 6.571, 10.675], [4.006, 5.093, 6.001], [9.851, 4.314, 1.078], [10.641, 3.957, 4.01], [10.274, 4.35, 6.534], [5.135, 2.663, 7.694], [6.504, 5.727, 10.187], [1.798, 4.692, 8.476], [2.914, 9.025, 9.344], [5.114, 1.08, 10.67], [7.467, 10.585, 2.839], [0.053, 2.351, 9.702], [5.394, 8.361, 9.195], [3.024, 3.489, 3.438], [7.835, 4.255, 3.184], [0.991, 2.378, 7.006], [6.618, 5.118, 7.714], [5.348, 8.678, 3.867]], "Sn": [[6.891, 8.742, 2.409], [5.753, 4.135, 6.162], [2.92, 5.46, 10.016], [0.233, 6.021, 1.164]], "Zn": [[5.828, 4.045, 9.301], [1.335, 1.266, 10.629], [8.409, 4.93, 10.438]]}}, "structure_relaxed_by_dft": {"cubic_cell_side_angstrom": 10.671, "positions_angstrom": {"Ga": [[6.757, 1.64, 0.583], [10.502, 5.693, 5.082], [4.214, 8.504, 10.645], [4.136, 0.295, 1.438], [2.068, 0.933, 7.21], [8.904, 2.167, 9.483], [5.054, 1.125, 6.532], [3.041, 5.082, 4.318], [6.06, 3.748, 3.187], [3.306, 3.459, 1.495], [3.594, 8.572, 3.273], [5.035, 7.209, 5.148], [7.994, 7.889, 6.445], [4.213, 8.968, 7.861], [5.595, 5.947, 1.082], [0.349, 3.597, 8.289], [6.171, 6.826, 8.481], [9.926, 10.098, 7.583], [10.285, 0.761, 3.819], [1.208, 9.41, 2.133], [9.459, 3.489, 2.649], [4.196, 1.781, 9.19], [2.571, 5.816, 7.126], [6.182, 0.884, 3.715], [3.02, 1.69, 4.076], [8.063, 1.363, 6.323], [0.222, 2.852, 5.411], [1.277, 8.165, 9.04], [8.477, 4.676, 7.098], [9.911, 7.993, 3.615], [9.244, 10.636, 1.373], [8.835, 8.141, 9.951], [1.666, 8.537, 5.81], [7.796, 6.046, 3.797]], "O": [[2.001, 4.742, 1.031], [4.683, 0.091, 7.961], [8.895, 1.017, 7.947], [9.488, 1.55, 5.233], [3.602, 8.35, 6.19], [3.354, 1.229, 5.865], [4.024, 3.633, 10.167], [6.124, 7.629, 6.601], [10.14, 9.785, 3.094], [0.424, 10.476, 0.835], [3.671, 6.735, 3.788], [6.309, 2.115, 2.285], [4.337, 0.57, 3.308], [3.024, 9.337, 1.557], [8.298, 0.812, 0.016], [7.269, 3.058, 10.158], [5.412, 9.406, 1.159], [4.024, 6.755, 0.588], [1.219, 1.48, 4.308], [2.481, 1.256, 8.984], [4.931, 4.446, 1.917], [8.414, 8.941, 0.938], [0.136, 7.642, 5.179], [5.377, 2.803, 4.66], [7.979, 7.543, 8.409], [6.53, 0.604, 5.566], [6.118, 5.539, 4.625], [6.816, 6.715, 2.167], [8.582, 6.142, 5.849], [1.402, 6.816, 10.292], [9.569, 1.656, 2.37], [10.289, 9.059, 9.101], [2.067, 9.298, 3.997], [7.569, 3.188, 6.338], [8.03, 7.991, 4.041], [1.661, 5.429, 5.453], [0.64, 7.651, 2.204], [2.786, 1.663, 1.321], [4.008, 6.13, 8.439], [9.667, 6.13, 3.278], [1.042, 10.084, 6.88], [9.16, 4.083, 8.748], [8.766, 9.531, 6.329], [1.498, 7.364, 7.399], [9.406, 6.566, 10.638], [4.012, 5.124, 5.983], [9.826, 4.301, 1.055], [10.647, 3.964, 3.979], [10.252, 4.349, 6.517], [5.106, 2.68, 7.683], [6.505, 5.738, 10.164], [1.808, 4.685, 8.463], [2.914, 9.014, 9.324], [5.101, 1.064, 10.644], [7.47, 10.56, 2.844], [0.058, 2.358, 9.701], [5.403, 8.363, 9.174], [3.026, 3.471, 3.43], [7.828, 4.212, 3.201], [0.995, 2.374, 6.992], [6.609, 5.108, 7.699], [5.346, 8.647, 3.863]], "Sn": [[6.89, 8.717, 2.426], [5.73, 4.119, 6.166], [2.918, 5.458, 10.0], [0.236, 6.004, 1.159]], "Zn": [[5.815, 4.053, 9.29], [1.328, 1.269, 10.624], [8.387, 4.928, 10.419]]}}, "run_times": ["melt and quench on the learned potential PET-MAD-S 1.6 (with VASP's single points, to correct its pressure), 6 runs (102 to 103 atoms): 3,135 to 5,576 s each on 16 vCPUs (AMD EPYC, Intel Xeon).", "r²SCAN+rVV10 relaxation in VASP, 6 runs (102 to 103 atoms): 894 to 4,007 s each on 16 vCPUs (AMD EPYC, Intel Xeon).", "r²SCAN response to a field in VASP, 4 runs (102 to 103 atoms): 2,298 to 3,729 s each on 16 vCPUs (AMD EPYC).", "r²SCAN+rVV10 force constants in VASP, 4 runs (102 to 103 atoms): 1,231 to 4,932 s each on 16 vCPUs (AMD EPYC, Intel Xeon).", "r²SCAN+rVV10 elastic constants in VASP, 6 runs (102 to 103 atoms): 2,611 to 3,530 s each on 16 vCPUs (AMD EPYC, Intel Xeon).", "HSE06 levels in VASP, 4 runs (102 to 103 atoms): 391 to 473 s each on 16 vCPUs (AMD EPYC).", "r²SCAN optical spectrum in VASP, 4 runs (102 to 103 atoms): 1,314 to 2,443 s each on 16 vCPUs (AMD EPYC, Intel Xeon).", "r²SCAN response to a field in VASP (again, by damped steps, as the Born charges had missed their sum rule) (102 atoms): 3,240 s on 16 vCPUs (Intel Xeon)."]}